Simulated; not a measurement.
{"formula": "C13H19ClGeN2", "space_group": "P-1", "property": "effective masses", "method": {"name": "r²SCAN+rVV10 without spin–orbit coupling or phonons, as the bare bands' conductivity masses, averaged over each edge's carriers at 300 K", "program": "The DFT code and BoltzTraP2 26.3.1"}, "notes": ["A carrier's mass is the harmonic mean over directions.", "The distance to the next band is the least at one k-point, among the states within 0.1 eV of the edge.", "A density-of-states mass gives the effective density of states at 300 K, and can lie under the conductivity mass where a band isn't parabolic.", "Values are capped at 50 mₑ. A heavier mass is only rough, and the interpolation's noise can make it far too light.", "Coordinates of k are in the reciprocal axes of the conventional cell.", "The remaining notes are on the crystal's structure and ground state.", "In a crystal of molecules, the gap in r²SCAN+rVV10 was typically 35 to 45% narrower than by G₀W₀ in our tests."], "values": {"electron_mass_mₑ": "over 50", "electron_masses_by_direction_mₑ": {"at 4° from [011]": 43, "at 25° from [101]": "over 50", "at 8° from [110]": "over 50"}, "electron_density_of_states_mass_mₑ": 18, "effective_density_of_conduction_states_at_300_K_per_cm3": 1.9e+21, "conduction_bottom_at": "zone-boundary point k = (0.5, 0, 0)", "distance_to_the_next_conduction_band_eV": 0.09, "hole_mass_mₑ": 5.3, "hole_masses_by_direction_mₑ": {"at 23° from [10−1]": 3.1, "at 4° from [101]": 4.4, "at 3° from the normal to the ac plane": 42}, "hole_density_of_states_mass_mₑ": 4.7, "effective_density_of_valence_states_at_300_K_per_cm3": 2.5e+20, "valence_top_at": "zone-boundary point k = (0.5, −0.5, 0.5)", "distance_to_the_next_valence_band_eV": 0.06}, "structure": {"cell": {"a": 7.596, "b": 9.608, "c": 10.705, "alpha": 116.5, "beta": 96.24, "gamma": 104.15}, "sites": [["N", "2i", 0.0502, 0.1047, 0.2554], ["N", "2i", 0.2551, 0.1274, 0.8717], ["H", "2i", 0.0819, 0.4024, 0.2765], ["H", "2i", 0.1201, 0.6842, 0.4715], ["H", "2i", 0.1202, 0.6815, 0.1246], ["H", "2i", 0.1818, 0.4494, 0.6852], ["H", "2i", 0.1695, 0.6415, 0.9566], ["H", "2i", 0.1922, 0.3025, 0.1428], ["H", "2i", 0.2377, 0.3163, 0.4355], ["H", "2i", 0.2319, 0.5354, 0.0433], ["H", "2i", 0.305, 0.1099, 0.4369], ["H", "2i", 0.3322, 0.9353, 0.5242], ["H", "2i", 0.3414, 0.2118, 0.2978], ["H", "2i", 0.3415, 0.3648, 0.8157], ["H", "2i", 0.3766, 0.6024, 0.2925], ["H", "2i", 0.3966, 0.5842, 0.4499], ["H", "2i", 0.3997, 0.9095, 0.1631], ["H", "2i", 0.445, 0.3689, 0.9944], ["H", "2i", 0.4667, 0.8002, 0.2429], ["H", "2i", 0.484, 0.2265, 0.045], ["H", "2i", 0.5074, 0.4822, 0.3161], ["Ge", "2i", 0.1578, 0.9365, 0.8945], ["C", "2i", 0.0363, 0.9886, 0.294], ["C", "2i", 0.0748, 0.7442, 0.4154], ["C", "2i", 0.1041, 0.3323, 0.6755], ["C", "2i", 0.1439, 0.1458, 0.7781], ["C", "2i", 0.1838, 1, 0.394], ["C", "2i", 0.2005, 0.8941, 0.4461], ["C", "2i", 0.2001, 0.2821, 0.7564], ["C", "2i", 0.2068, 0.366, 0.2595], ["C", "2i", 0.2174, 0.2494, 0.318], ["C", "2i", 0.2232, 0.6548, 0.0618], ["C", "2i", 0.3822, 0.5176, 0.3335], ["C", "2i", 0.4128, 0.7898, 0.1388], ["C", "2i", 0.4438, 0.2412, 0.9514], ["Cl", "2i", 0.3081, 0.7678, 0.7328]], "relaxed_in": "r²SCAN+rVV10", "starting_structure": "a measured one from the Crystallography Open Database"}, "ground_state": {"method": "r²SCAN+rVV10", "program": "dft", "energy_above_hull_meV_per_atom": 141, "magnetic_order": "none"}, "notes_on_the_results": {"notes": ["The conduction band comes within 0.02 eV of its bottom at the zone-boundary point k = (0.5, −0.5, 0.5) too.", "Electrons, whose edge lies at the zone-boundary point k = (0.5, 0, 0): 42.9 mₑ at 4° from [011], 220 at 25° from [101] and 310 at 8° from [110], with a harmonic mean of 96. Their band comes within 0.02 eV of that edge at the zone-boundary point k = (0.5, −0.5, 0.5), where the gap counts as direct. Their density-of-states mass, with all bands and valleys, is 18.0 mₑ. At the edge's own wavevector, the next band lies 0.20 eV higher. Among the states within 0.1 eV of the edge, that vertical distance falls to about 0.09 eV."], "on_the_method": {"known_error": "We have no test on crystals of molecules or on bands as narrow as its electrons' and holes', whose masses depend strongly on the functional, and whose real carriers often hop as small polarons."}}, "run_times": {"this_property": ["r²SCAN+rVV10 single point with band energies, 5 runs (72 atoms, 3×3×3 k-mesh): from 17 s (bands at 50 k-points) to 1.8 min (bands at 320 k-points) on 16 vCPUs, summing to 4.8 min.", "BoltzTraP2, band interpolation and Boltzmann transport (72 atoms, 6 bands, 287 irreducible k-points): 4 s on 4 vCPUs (AMD EPYC).", "Together these used 78 vCPU-minutes."]}}